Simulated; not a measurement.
{"formula": "Pu3Co", "space_group": "Cmcm", "property": "Raman spectrum", "method": {"name": "harmonic modes at Γ, from force constants by displacements in r²SCAN", "program": "The DFT code, with our own scripts for the modes and their symmetries", "known_error": "In our tests on 8 metals, half of 23 measured Raman lines were met within 2.1%, but three were 13 to 15% off."}, "notes": ["The lines' areas aren't calculated.", "Scattering by magnons is left out.", "The k-points can move a metal's low modes far: in our tests a denser mesh raised one by half in one metal, and made a large imaginary one real in another.", "Wavevectors q are in the reciprocal axes of the conventional cell.", "The vibrations are calculated without spin–orbit coupling, which can shift them with such heavy atoms.", "We haven't tested the vibrations of any compound of Np, Pu, Am or Cm against measurement.", "The remaining notes are on the crystal's structure and ground state.", "A partly filled 5f shell has several states in r²SCAN, and a calculation can end in one that is up to 0.1 eV per atom above the lowest, with another gap and another ranking of the magnetic orders. In our tests, r²SCAN's volumes for metals with moments on plutonium ran from 6% too small to 10% too large.", "The ground state's moments on plutonium are the spins alone, without the orbital moments that spin–orbit coupling brings. The real moments on plutonium, and their order, may be quite different, and in many such metals they vanish.", "DFT can miss strong correlation in the 5f bands of plutonium, so the real states at the Fermi level may be quite different.", "r²SCAN can give a metal moments that are too large, or that the real one lacks, and can choose the wrong order."], "caution": "Some of these results are doubtful; see the notes after them.", "structure": {"cell": {"a": 3.496, "b": 11.691, "c": 9.204}, "sites": [["Pu", "4c", 0, 0.0761, 0.25], ["Pu", "8f", 0, 0.3636, 0.0603], ["Co", "4c", 0, 0.7684, 0.25]], "relaxed_in": "r²SCAN", "starting_structure": "a measured one from the Crystallography Open Database"}, "values": {"lines_allowed_by_symmetry": 12, "strongest_line_cm-1": null, "strongest_line_percent_of_area": null, "strongest_line_efficiency_1e-9_per_cm_per_sr": null, "total_efficiency_1e-9_per_cm_per_sr": null, "lines": [{"frequency_cm-1": 40, "symmetry": "B3g", "kinetic_energy_and_motion": "Pu 93%"}, {"frequency_cm-1": 49, "symmetry": "B1g", "kinetic_energy_and_motion": "Pu 87%"}, {"frequency_cm-1": 52, "symmetry": "Ag", "kinetic_energy_and_motion": "Pu 87%"}, {"frequency_cm-1": 63, "symmetry": "B1g", "kinetic_energy_and_motion": "Pu 100%"}, {"frequency_cm-1": 69, "symmetry": "B2g", "kinetic_energy_and_motion": "Pu 100%"}, {"frequency_cm-1": 74, "symmetry": "B3g", "kinetic_energy_and_motion": "Pu 91%"}, {"frequency_cm-1": 78, "symmetry": "Ag", "kinetic_energy_and_motion": "Pu 87%"}, {"frequency_cm-1": 84, "symmetry": "B3g", "kinetic_energy_and_motion": "Pu 95%"}, {"frequency_cm-1": 97, "symmetry": "Ag", "kinetic_energy_and_motion": "Pu 96%"}, {"frequency_cm-1": 124, "symmetry": "Ag", "kinetic_energy_and_motion": "Co 71%, Pu 29%"}, {"frequency_cm-1": 132, "symmetry": "B1g", "kinetic_energy_and_motion": "Co 87%"}, {"frequency_cm-1": 139, "symmetry": "B3g", "kinetic_energy_and_motion": "Co 79%, Pu 21%"}], "optical_modes_by_where_symmetry_allows_them": {"Raman": "4Ag + 3B1g + B2g + 4B3g", "infrared": "3B1u + 3B2u + 2B3u", "neither Raman nor infrared": "Au"}}, "ground_state": {"method": "r²SCAN", "program": "dft", "energy_above_hull_meV_per_atom": 0, "magnetic_order": "antiferromagnetic"}, "notes_on_the_results": {"notes": ["In r²SCAN the crystal has no gap, so any laser would be in resonance.", "Its harmonic spectrum, by frozen waves, has a mode of 129i cm⁻¹ at q = (1/2, 1/2, 0). Harmonic force constants are symmetric, but those from this crystal's frozen waves depart from that by up to 2.3 eV/Å², where under 0.01 is usual. So the waves' forces are unsound, perhaps because the electrons didn't keep one state as the atoms moved, and they don't show whether the crystal would distort. The same may have spoilt the numbers here. r²SCAN can invent an imaginary mode in a magnetic metal: in our test it gave a stable ferromagnet (hcp Co) a large one, in two programs.", "The remaining notes are on the crystal's structure and ground state.", "Its volume ends 7% larger and its cell's b ends 7% longer than in the measured structure from which it began, which is beyond the usual error."]}, "run_times": {"this_property": ["r²SCAN finite-difference Γ-point phonons with their ground state (16 atoms, 240 k-points, spin-polarised): 3.0 h on 16 vCPUs (Intel Xeon)."]}}